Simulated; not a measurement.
{"formula": "TiSe2", "space_group": "P-3m1", "property": "a calculation that gave no result", "of": "the optical frequencies, with the atoms that move in each", "method": {"name": "lattice dynamics at Γ, starting from the crystal as relaxed in HSEsol", "program": "our DFT code", "in_general": "The harmonic frequencies at the zone centre of the primitive cell are calculated in the ground state's own method and magnetic order, for a metal or an insulator. They leave out the longitudinal shift, anharmonicity and the rest of the zone, so they can't show that a crystal is stable. Against 15 or more crystals' measurements, r²SCAN's and HSE06's highest frequency was typically 2 or 3% off, more if soft. Our DFT code gives the force constants, or VASP the forces on displaced atoms, from which our own scripts take them. The scripts impose the crystal's symmetry and the acoustic sum rule, and find the modes."}, "notes": ["Its times may leave out other runs that it had begun."], "structure": {"cell": {"a": 3.494, "c": 6.14}, "sites": [["Ti", "1a", 0, 0, 0], ["Se", "2d", "1/3", "2/3", 0.2471]], "relaxed_in": "HSEsol", "starting_structure": "a measured one from the Crystallography Open Database"}, "notes_on_the_results": {"notes": ["It was stopped before it finished."]}, "run_times": {"this_calculation": ["Our DFT code, HSEsol finite-difference Γ-point phonons with their ground state, unfinished (3 atoms, 3,600 k-points): 5.6 h on 16 vCPUs (Intel Xeon)."]}}